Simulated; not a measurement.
{"formula": "SrV3O7", "space_group": "Pmmn", "property": "vacancy", "of": {"defect": "O vacancy", "site": ["O", "2b", 0.25, 0.75, 0.108], "charge": 0}, "method": {"name": "r²SCAN+U (U = 1 eV on V) supercell, relaxed in a fixed cell", "program": "dft"}, "notes": ["It is in an antiferromagnetic supercell of 88 atoms that repeats every 10.8 Å.", "With a U, the energy of elemental O has a shift that is fitted to measured formation enthalpies.", "In the compound the chemical potential of O is at most its element's, and wherever it is lower, the vacancy costs less by as much.", "Only the neutral defect was calculated, though in a crystal with a gap a charged one may cost less.", "An element's sites are numbered in the order in which the structure lists them.", "The remaining notes are on the crystal's structure and ground state.", "r²SCAN+U can choose the wrong magnetic order, or give one to a crystal that really has none.", "A U can give moments to a compound with one d electron that really has none, as it does the metal SrVO₃, and VO₂, whose ions really pair."], "structure": {"origin_choice": 2, "cell": {"a": 5.271, "b": 10.495, "c": 5.398}, "sites": [["Sr", "2a", 0.25, 0.25, 0.1447], ["V", "2b", 0.25, 0.75, 0.4091], ["V", "4e", 0.25, 0.0166, 0.6221], ["O", "2b", 0.25, 0.75, 0.108], ["O", "4e", 0.25, 0.0489, 0.9146], ["O", "8g", 0.0132, 0.6205, 0.5382]], "relaxed_in": "r²SCAN+U (U = 1 eV on V)", "starting_structure": "a measured one from the Crystallography Open Database"}, "values": {"formation_energy_with_its_atom_put_in_its_element_eV": 4.67, "element_as": "O₂'s fitted energy", "change_of_net_moment_muB": 2.0}, "ground_state": {"method": "r²SCAN+U", "program": "dft", "energy_above_hull_meV_per_atom": 10, "magnetic_order": "antiferromagnetic"}, "notes_on_the_results": {"notes": ["Of the sites that DFT relaxed, the cheapest is O1.", "Relaxing moves the nearest atom, V, by 0.37 Å outwards.", "The crystal's gap in r²SCAN+U is 2.18 eV, and the vacancy leaves 2.0 electrons in it, about 0.6 eV above the valence band.", "Taken as a simple anion's, the vacancy frees two electrons. A U can hold them on single atoms, so relaxations were started with them on chosen atoms, and with none chosen. In the lowest, they go mainly to 1 V at 1.6 Å from the empty site. The moment within that atom's sphere is 2.0 μB, against 0.7 in the crystal. Of the three starts, one ended in that state. The start on 1 V at 1.6 Å and 1 V at 3.8 Å ended with them on 1 V at 1.6 Å, 0.16 eV higher. The start with none chosen ended with them on 1 V at 1.6 Å, 0.16 eV higher. Other placements may be lower.", "A learned potential (PET-OMat) gave DFT its first guesses, and found no other low minimum by pushing the atoms around this vacancy. Also relaxed: O2, 0.05 eV higher (its largest move is O's 0.20 Å and its highest filled level lies about 0.7 eV above the valence band). A further site was relaxed only with that potential, which puts O3 higher, though it can misrank them."]}, "run_times": {"this_property": ["The learned potential PET-OMat, relaxations of a supercell with a vacancy (87 atoms, 3 defect positions): 3.2 min on 16 vCPUs (Intel Xeon).", "r²SCAN+U relaxation in a fixed cell, 10 runs (4 k-points, spin-polarised): from 75 s (88 atoms, 5 steps) to 3.0 min (87 atoms, 9 steps) on 16 vCPUs (AMD EPYC), summing to 17 min.", "r²SCAN+U single point (22 atoms, 16 k-points, spin-polarised): 27 s on 4 vCPUs (AMD EPYC).", "r²SCAN+U single point, 3 runs (spin-polarised): from 21 s (22 atoms, 108 k-points) to 3.4 min (87 atoms, 3×3×3 k-mesh) on 16 vCPUs (AMD EPYC), summing to 6.1 min.", "Together these used 7.0 vCPU-hours.", "Its runs, timed or not, include those on the perfect crystal, but not any shared ones behind its element's energy."]}}